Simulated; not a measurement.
{"formula": "YPt3", "space_group": "Pm-3m", "property": "optical response and colour of a metal", "method": {"name": "r²SCAN", "program": "dft", "known_error": "In our tests on 21 metals, its reflectance near 633 nm missed the measured one by 4 percentage points in the median, but by 19 to 28 in copper, TiN and AuAl₂, and in an earlier test by 38 in VN."}, "notes": ["The spectrum is that of independent particles, without local fields or spin–orbit coupling. The free electrons' damping isn't calculated, but taken as 0.1 eV. The transitions between bands are smeared by 0.1 eV, and their lifetimes, which would smooth peaks and dips, are left out.", "A reflectance is a flat surface's at normal incidence, and the colour is that of its mirror reflection in daylight. They and ε are means over polarisations. The film is free-standing and has that mean ε, and the sunlight is AM1.5G. The sphere is far smaller than the wavelength, and a value for a range is a mean over photon energy. The dip is the lowest clear local minimum from 390 to 750 nm, and its place is only rough.", "The lowest plasmon is taken as the first energy at which ε₁ rises through zero with an ε₂ under 2, or under 5 if that zero is sharp. The strongest peak of energy loss can lie far higher. Over 8 eV ε₁ often grazes zero, so the plasmon can be many eV wide, and another zero could have counted. Its energy hasn't been tested against measurement."], "values": {"unscreened_plasma_energy_of_free_electrons_eV": 5.06, "lowest_plasmon_eV": 12.98, "interband_onset_eV": null, "reflectance_percent": {"450 nm": 69, "550 nm": 59, "633 nm": 50, "650 nm": 48}, "permittivity_at_633_nm": {"ε1": 21, "ε2": 20}, "dip_in_reflectance": {"wavelength_nm": 720, "reflectance_percent": 45}, "interband_ε2": {"0.5 eV": 12, "0.75 eV": 16, "1 eV": 12, "1.25 eV": 13, "1.5 eV": 24, "2 eV": 21, "3 eV": 16, "5 eV": 11}, "colour_CIELAB": {"L*": 81, "a*": -4, "b*": -8, "C*": 9}, "sunlight_absorbed_by_an_opaque_piece_percent": 44, "daylight_through_a_10_nm_film_percent": 12, "absorption_of_a_small_sphere_in_water_um2_per_um3": {"400 to 700 nm": 8.3, "700 to 1350 nm": 5.5}, "mean_interband_ε2_from_800_to_2500_nm": 16}, "structure": {"cell": {"a": 4.096}, "sites": [["Y", "1a", 0, 0, 0], ["Pt", "3c", 0, 0.5, 0.5]], "relaxed_in": "r²SCAN", "starting_structure": "a measured one from the Crystallography Open Database"}, "ground_state": {"method": "r²SCAN", "program": "dft", "energy_above_hull_meV_per_atom": 0, "magnetic_order": "none"}, "notes_on_the_results": {"notes": ["The mean ε₁ first rises through zero at 1.02 eV, but with an ε₂ of 15 that is too damped to count as a plasmon. The lowest zero that is sharp, or has little loss, is the plasmon at 12.98 eV.", "Up to 8 eV, the mean ε₂ of the transitions between bands has local peaks of 25 at 1.5 eV, 41 at 2.4 eV and 12 at 4.8 eV. It is already over 1 at 0.3 eV, the lowest energy that is looked at, so no onset is given. A clear window, in which it stays under 1 just above the plasmon, is looked for only where the plasmon lies under 5 eV.", "Between 0.5 and 5 eV, a small sphere of it in water absorbs with its most prominent peak at 4.20 eV, where its cross-section for each volume is 50 μm² per μm³ and ε is −1.2 + 8.3i. The sphere's plasmon needs ε₁ near −3.5 and a small ε₂."]}, "run_times": {"this_property": ["r²SCAN single point with independent-particle optics (4 atoms, 864 k-points, 42 empty bands): 2.9 min on 4 vCPUs (AMD EPYC)."]}}